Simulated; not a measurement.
{"formula": "FePt9Al2", "space_group": "P4/mmm", "property": "magnetocrystalline anisotropy and orbital moments", "method": {"name": "r²SCAN with spin–orbit coupling, in the projected form, by second variation, summed by tetrahedra", "program": "dft", "known_error": "On 20 ferromagnetic metals in our tests, given their measured structures and orders, it had the measured easy direction for 16 and the anisotropy constant within a factor of two for 10, but another order can reverse its sign. r²SCAN has no unique form for spins that can tilt. On 60 random magnets with small cells, in the DFT code but with smearing, older PAW data and coarser k-meshes, the spin–orbit part in its multicollinear form, which we trust less, differed from the projected form's by a median of 21%, and had the other sign for 6. In the projected form, second variation came within 10% of self-consistent runs for 56 of the 58 of those that had both."}, "notes": ["In the calculated order, spins are opposed in half of the Fe–Fe pairs at 3.89 Å and in all at 5.50 Å. The real crystal's pattern can be another.", "With so heavy an element, second variation can be a third off a self-consistent result.", "The anisotropy is for 0 K, and includes the dipolar energy. We haven't tested the orbital moments against measurements.", "An element's sites are numbered as they come in the structure.", "The remaining notes are on the crystal's structure and ground state.", "r²SCAN puts the magnetic metals Cr, Fe and Co too low in energy beside many of their compounds, so one that has been made can seem unstable, most of all where that element is among its competing phases.", "r²SCAN can give a metal moments that are too large, or that the real one lacks, and can choose the wrong order."], "structure": {"cell": {"a": 3.886, "c": 11.677}, "sites": [["Fe", "1a", 0, 0, 0], ["Pt", "1c", 0.5, 0.5, 0], ["Pt", "2e", 0, 0.5, 0.5], ["Pt", "2h", 0.5, 0.5, 0.3337], ["Pt", "4i", 0, 0.5, 0.1667], ["Al", "2g", 0, 0, 0.3334]], "relaxed_in": "r²SCAN", "starting_structure": "a calculated one from the Alexandria database"}, "values": {"anisotropy_constant_MJ_per_m3": 0.75, "anisotropy_energy_meV_per_magnetic_atom": 0.82, "easy_axis": "a", "direction_is_clear_of_the_k_point_error": true, "orbital_moments_μB": {"spins along a": {"Fe": 0.049, "Pt4": 0.006}, "spins along b": {"Fe": 0.057, "Pt4": 0.026}}}, "ground_state": {"method": "r²SCAN", "program": "dft", "energy_above_hull_meV_per_atom": 10, "magnetic_order": "antiferromagnetic"}, "notes_on_the_results": {"notes": ["Spin–orbit coupling is added to the collinear state by second variation. In r²SCAN the spin moments within atomic spheres are Fe ±3.62; Pt4 ±0.09 and 0.00 μB.", "The easiest direction is a. Spins along b cost 0.82 meV per magnetic atom more, and along c, the hardest, 0.83. The barrier between the first two is K = 0.75 MJ/m³, to within about 0.04 from the k-points and how they are summed. The order has less symmetry than the crystal, and this is for the domain whose spins are reversed by the shortest step along b and kept by that along a.", "In meV per magnetic atom, the energy along b less that along a is made of +0.68 from spin–orbit coupling in second variation with smearing, +0.08 from removing the smearing and +0.07 from the dipolar fields between the atoms (without a sample's shape). Half the change in each element's spin–orbit energy is Fe −0.04, Pt +0.90, Al +0.00. That splits what two elements cause together equally between them, and would add up to the first part if second order were exact.", "Orbital moments are means over a site's atoms, projected on orthogonalised (Löwdin) atomic orbitals, in second variation, and positive where parallel to the atom's spin.", "The dipolar part is summed over the spin density of the run without spin–orbit coupling. It leaves out each atom's field on itself, taking an atom to be all the points that lie nearest to it.", "In its projected form, r²SCAN sees the spin density only along the direction that is being tested, so a tilt of the spins away from that direction has no exchange field.", "The finest k-mesh has 1,200 points. The directions' energies are summed on it by tetrahedra, which have no smearing but converge more slowly with the k-mesh. The density, the spin and orbital moments and the elements' shares have a Gaussian smearing of 0.1 eV. The PAW data and the cutoff, of 627 eV, are the defaults of the DFT code."]}, "run_times": {"this_property": ["r²SCAN single point (24 atoms, 150 k-points, spin-polarised): 36 s on 16 vCPUs (Intel Xeon).", "NumPy and SciPy, dipolar sum over the spin density: 12 s on 16 vCPUs (Intel Xeon).", "r²SCAN single point with force-theorem magnetic anisotropy, continued from the converged state (24 atoms, 150 k-points, 1,200-point k-mesh for the non-self-consistent bands, spin-polarised): 8.2 min on 16 vCPUs (Intel Xeon).", "Together these used 2.4 vCPU-hours."]}}